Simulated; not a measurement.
{"formula": "PbSnTe2", "space_group": "R-3m", "property": "Seebeck coefficient against doping and temperature", "of": {"carriers": "electrons"}, "method": {"name": "Boltzmann equation at a constant relaxation time, on HSE06's bands with spin–orbit coupling, as our own script fitted them to its levels and r²SCAN's", "program": "The DFT code and BoltzTraP2 26.3.1", "known_error": "In our tests on five undoped semimetals at 300 K, it had the wrong sign in two, and missed the measured coefficients by 8 to 79 μV/K, while it gave another, Fe₂VAl, a false gap of about 1 eV. In later tests with the DFT code on ScAs and WSi₂, whose bands overlap by over 1 eV, it had the right signs, and missed their small coefficients by up to 7 μV/K. In our tests on 16 doped crystals with gaps under 1 eV in r²SCAN, it missed 66 measured coefficients by 20 μV/K in the median, and nine in ten by under 70."}, "notes": ["BoltzTraP2 interpolated the bands from 379 k-points that symmetry leaves distinct, and misses further points near the edges by about 5 meV.", "Each mass is that of one parabolic band with as many electrons and the same conductivity or Seebeck coefficient. Those are of the electrons alone, and count the undoped crystal's own among them.", "The values without an axis are for grains of all orientations side by side.", "While one sign of carrier conducts, the coefficient depends on how the relaxation time changes with energy, and not on its length. The second set of values has scattering in proportion to the density of states, which in doped crystals missed measurements by more, nearly always falling short, and sometimes had the wrong sign.", "Doping only moves the Fermi level in the static crystal's bands, which is crude at 10²¹ per cm³. Phonon drag and polarons are left out, and whether the crystal can be so doped or so heated isn't calculated.", "The remaining notes are on the crystal's structure and ground state.", "Without spin–orbit coupling, the gap in r²SCAN+rVV10 of a compound of Pb, Bi or Po can be far wider than the real one, as it is in PbTe and Bi₂Te₃.", "With spin–orbit coupling a gap in r²SCAN+rVV10 is usually too narrow, so it needn't be nearer the real one than the gap without."], "caution": "Some of these results are doubtful; see the notes after them.", "structure": {"cell": {"a": 4.534, "c": 22.218}, "sites": [["Pb", "3a", 0, 0, 0], ["Sn", "3b", 0, 0, 0.5], ["Te", "6c", 0, 0, 0.2473]], "relaxed_in": "r²SCAN+rVV10", "starting_structure": "a calculated one from the Materials Project"}, "values": {"net_doping_per_cm3": [1e+18, 1e+19, 1e+20, 1e+21], "seebeck_coefficient_microvolt_per_K": {"300 K": [-184, -92, -52, null], "600 K": [-29, -161, -107, null], "900 K": [19, -77, -157, null]}, "seebeck_coefficient_with_scattering_by_density_of_states_microvolt_per_K": {"300 K": [-93, -7, 0, null], "600 K": [-20, -37, 0, null], "900 K": [-14, -23, -8, null]}, "seebeck_coefficient_by_axis_microvolt_per_K": {"a": {"300 K": [-189, -94, -53, null], "600 K": [-31, -163, -107, null], "900 K": [16, -80, -158, null]}, "c": {"300 K": [-177, -89, -52, null], "600 K": [-25, -155, -105, null], "900 K": [24, -71, -156, null]}}, "conductivity_over_relaxation_time_1e18_per_ohm_m_s": {"300 K": [0.71, 4.2, 21, null], "600 K": [1.7, 3.6, 20, null], "900 K": [4.8, 5.2, 18, null]}, "conductivity_over_relaxation_time_by_axis_1e18_per_ohm_m_s": {"a": {"300 K": [0.66, 4.1, 20, null], "600 K": [1.6, 3.5, 19, null], "900 K": [4.6, 5.1, 18, null]}, "c": {"300 K": [0.81, 4.5, 21, null], "600 K": [1.9, 3.8, 20, null], "900 K": [5.0, 5.5, 19, null]}}, "undoped_seebeck_coefficient_microvolt_per_K": {"300 K": 10, "600 K": 21, "900 K": 31}, "undoped_seebeck_coefficient_with_scattering_by_density_of_states_microvolt_per_K": {"300 K": 1, "600 K": -8, "900 K": -13}, "undoped_seebeck_coefficient_by_axis_microvolt_per_K": {"a": {"300 K": 11, "600 K": 20, "900 K": 28}, "c": {"300 K": 9, "600 K": 24, "900 K": 36}}, "undoped_conductivity_over_relaxation_time_1e18_per_ohm_m_s": {"300 K": 0.3, "600 K": 1.7, "900 K": 4.7}, "undoped_conductivity_over_relaxation_time_by_axis_1e18_per_ohm_m_s": {"a": {"300 K": 0.28, "600 K": 1.6, "900 K": 4.6}, "c": {"300 K": 0.35, "600 K": 1.8, "900 K": 5.0}}, "undoped_carriers_of_each_sign_per_cm3": {"300 K": 2e+17, "600 K": 2.2e+18, "900 K": 9.9e+18}, "fermi_level_above_the_conduction_band_bottom_eV": {"300 K": [0.02, 0.11, 0.29, null], "600 K": [-0.01, 0.07, 0.27, null], "900 K": [0.0, 0.04, 0.23, null]}, "conductivity_mass_in_electron_masses": {"300 K": [0.043, 0.067, 0.14, null], "600 K": [0.072, 0.085, 0.14, null], "900 K": [0.11, 0.12, 0.15, null]}, "seebeck_mass_in_electron_masses": {"300 K": [0.11, 0.15, 0.38, null], "600 K": [0.17, 0.21, 0.42, null], "900 K": [0.3, 0.31, 0.49, null]}, "highest_power_factor_over_relaxation_time_1e10_W_per_m_K2_s": {"300 K": 11, "600 K": 47, "900 K": 98}, "doping_at_that_power_factor_per_cm3": {"300 K": 5e+20, "600 K": 6e+20, "900 K": 7e+20}, "seebeck_coefficient_at_that_power_factor_microvolt_per_K": {"300 K": -40, "600 K": -78, "900 K": -108}, "with_a_coefficient_of_at_least_100_microvolt_per_K": {"highest_power_factor_over_relaxation_time_1e10_W_per_m_K2_s": {"300 K": 3.6, "600 K": 25}, "doping_at_that_power_factor_per_cm3": {"300 K": 6e+18, "600 K": 1e+20}, "seebeck_coefficient_at_that_power_factor_microvolt_per_K": {"300 K": -114, "600 K": -100}}, "gap_of_these_bands_eV": 0.06}, "ground_state": {"method": "r²SCAN+rVV10", "program": "dft", "energy_above_hull_meV_per_atom": 5, "magnetic_order": "none"}, "notes_on_the_results": {"notes": ["The bands are r²SCAN's, corrected by a fit to HSE06's own levels at 74 k-points. Near the edges the fit misses a point that is left out of it by about 4 meV, on average.", "The bands have a gap of 0.06 eV, against a gap of 0.02 eV in r²SCAN with spin–orbit coupling. A narrow gap or an overlap can change much with the method, and these results with it.", "Within 0.3 eV of their bottom, the conduction bands have minima at the zone-boundary point k = (0, 0.5, 1) (3 valleys) and at Γ (one valley, 0.03 eV higher). Here k is in the reciprocal axes of the conventional cell. Valleys with a barrier of under 15 meV between them count as one.", "The undoped crystal's own electrons and holes change the coefficient by 10 μV/K or more up to 10¹⁸ per cm³ at 300 K, up to 10¹⁹ at 600 K and up to 10¹⁹ at 900 K, and the second set's often at heavier doping and lower temperature too. Those values, of which some even have their sign reversed, hang on the gap, and on giving electrons and holes the same relaxation time.", "The undoped values hang on the gap, and the coefficient above all on the assumption that electrons and holes have the same relaxation time. At 600 and 900 K the two sets disagree even in its sign, so the bands alone don't settle it.", "A null Seebeck coefficient at one doping is where the Fermi level would lie over 0.5 eV beyond the gap, which wasn't calculated.", "The highest power factor is sought among the dopings of 10¹⁷ to 10²¹ per cm³ that give the coefficient the carriers' own sign, and leave the Fermi level within 0.5 eV of the gap. At 300, 600 and 900 K it is still rising at one of those limits. At 300 and 600 K its coefficient is under 100 μV/K in size, so the carriers' own conduction of heat would leave a poor thermoelectric."]}, "run_times": {"this_property": ["r²SCAN single point, 2 runs (4 atoms): 4 s (64 k-points) and 7 s (256 k-points) on 4 vCPUs.", "r²SCAN single point with band energies, 2 runs (4 atoms, 196 k-points): 6 s (bands at 16 k-points) and 7 s (bands at 98 k-points) on 4 vCPUs.", "r²SCAN+SOC single point with band energies, 2 runs (4 atoms, 196 k-points): 11 s (bands at 8 k-points) and 16 s (bands at 35 k-points) on 4 vCPUs (AMD EPYC).", "r²SCAN+SOC single point with band energies, 3 runs (4 atoms, 196 k-points): from 14 s (bands at 132 k-points) to 16 s (bands at 127 k-points) on 16 vCPUs (AMD EPYC), summing to 46 s.", "Gaussian-process model of a hybrid's correction to the bands, 4 runs: 2 s each on 4 vCPUs (AMD EPYC), summing to 8 s.", "HSE06+SOC single point with band energies, 3 runs (4 atoms, 49 k-points, light settings): from 48 s (bands at 20 k-points) to 62 s (bands at 26 k-points) on 16 vCPUs (AMD EPYC), summing to 2.6 min.", "BoltzTraP2, band interpolation and Boltzmann transport (4 atoms, 4 bands, 379 irreducible k-points): 18 s on 4 vCPUs (AMD EPYC).", "BoltzTraP2, band interpolation and search for valleys (4 atoms, 4 bands, 379 irreducible k-points): 15 s on 4 vCPUs (AMD EPYC).", "Together these used 61 vCPU-minutes."]}}